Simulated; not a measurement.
{"formula": "Ag2VO(P2O7)", "space_group": "P2_1/c", "property": "band gap", "method": {"name": "HSE06, without phonons or spin–orbit coupling", "program": "dft", "known_error": "In our tests on seven magnetic oxides of Ti or V, HSE06's gap was 0.9 to 2.2 eV wider than the measured one."}, "notes": ["The least direct gap is taken within one spin.", "HSE06's band edges were sought on its k-mesh, at points where the ground state's bands lie at or near their edges, and where its own levels pointed to a narrower gap. So a place that symmetry doesn't fix is usually taken from those bands, and is only rough.", "Excitations within a partly filled d shell can absorb light far below this gap.", "Coordinates of k are in the reciprocal axes of the conventional cell.", "The remaining notes are on the crystal's structure and ground state.", "r²SCAN+U can choose the wrong magnetic order, or give one to a crystal that really has none.", "A U can give moments to a compound with one d electron that really has none, as it does the metal SrVO₃, and VO₂, whose ions really pair."], "caution": "The crystal's structure or ground state is in some doubt; see the notes after the results.", "structure": {"cell": {"a": 7.669, "b": 13.746, "c": 6.278, "beta": 99.32}, "sites": [["Ag", "4e", 0.0323, 0.1448, 0.4246], ["Ag", "4e", 0.45, 0.2096, 0.3507], ["V", "4e", 0.2752, 0.5776, 0.7341], ["P", "4e", 0.1381, 0.1265, 0.965], ["P", "4e", 0.328, 0.5209, 0.2509], ["O", "4e", 0.0366, 0.6405, 0.6873], ["O", "4e", 0.1307, 0.0531, 0.1436], ["O", "4e", 0.2157, 0.2235, 0.0487], ["O", "4e", 0.2175, 0.5415, 0.0301], ["O", "4e", 0.2781, 0.5911, 0.4179], ["O", "4e", 0.2766, 0.0866, 0.8161], ["O", "4e", 0.3954, 0.6728, 0.8174], ["O", "4e", 0.4759, 0.0195, 0.2589]], "relaxed_in": "r²SCAN+U (U = 1 eV on V)", "starting_structure": "a measured one from the Crystallography Open Database"}, "values": {"band_gap_eV": 3.61, "gap_type": "indirect", "valence_top_at": "zone-boundary point k = (0, 0.5, 0)", "conduction_bottom_at": "near k = (0.3, 0.46, 0.39)", "least_direct_gap_eV": 3.68, "least_direct_gap_at": "near k = (0.17, 0.5, 0)", "sizes_of_the_largest_moments_within_atomic_spheres_μB": {"V": 0.75, "O": 0.11}}, "ground_state": {"method": "r²SCAN+U", "program": "dft", "energy_above_hull_meV_per_atom": 0, "band_gap_eV": 1.99, "magnetic_order": "ferrimagnetic", "kind_of_order_is_decided_in_this_method": false}, "notes_on_the_results": {"notes": ["Both edges belong to the majority spin.", "The remaining notes are on the crystal's structure and ground state.", "The magnetic order is undecided, since the lowest states are too close to rank with confidence.", "The gap depends on the order: in r²SCAN+U and on the same k-points, another state, with opposed spins and no net moment, has a gap that is 0.18 eV wider."]}, "run_times": {"this_property": ["HSE06 single point with band energies (52 atoms, 12 k-points, bands at 8 k-points, spin-polarised): 5.0 min on 32 vCPUs (AMD EPYC)."]}}